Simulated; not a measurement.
{"formula": "Y0.75Ca1.25Ru2O7", "space_group": "Fd-3m", "property": "random alloy", "of": {"alloy": "(Y1-xCax)2Ru2O7", "x": 0.625}, "method": {"name": "r²SCAN on a special quasirandom cell of 88 atoms, at 0 K and without the entropy of mixing", "program": "The DFT code, and icet 4.0 for the arrangement", "known_error": "We have no test on such alloys, and in our tests on eight alloys of two metals, the mixing energy missed the measured or fitted one by 17 meV per atom on average, and by 48 in Cu–Au."}, "notes": ["In our tests two codes' mixing energies differed by up to 1.3 meV per atom, which here would be 0.03 eV in the interaction parameter.", "In our tests on metals, r²SCAN made strong magnets' moments 14% too large on average, and gave moments to many that have no magnetic order, which can also shift a mixing energy.", "Without a U, r²SCAN's gap in a compound with moments on an open d shell can be several times too narrow, or missing.", "Spin–orbit coupling is left out, though it is strong on Ru, and can change or remove the moments, and with them the order and any gap.", "The distances are means over each shared site's 2 nearest atoms.", "The formation energy is relative to fcc Ca, hcp Y (ferromagnetic in r²SCAN, unlike the real metal; the moments lower that metal by about 40 meV per Y atom), hcp Ru and O₂ molecules."], "structure": {"origin_choice": 2, "cell": {"a": 10.18}, "sites": [[{"Y": 0.375, "Ca": 0.625}, "16c", 0, 0, 0], ["Ru", "16d", 0.5, 0.5, 0.5], ["O", "8a", 0.125, 0.125, 0.125], ["O", "48f", 0.4256, 0.125, 0.125]], "relaxed_in": "r²SCAN", "starting_structure": "one between the relaxed Y2Ru2O7 and Ca2Ru2O7, both begun in the structure of Y2Ru2O7, which is a calculated one from the Materials Project"}, "values": {"mixing_energy_meV_per_atom": -25.9, "interaction_parameter_eV_per_shared_site": -0.608, "formation_energy_eV_per_atom": -2.181, "net_spin_moment_μB_per_atom": 0.0, "mean_sizes_of_spin_moments_in_atomic_spheres_μB": {"Ru": 1.3, "O": 0.06}, "density_g_per_cm3": 5.43, "volume_Å3_per_atom": 11.99, "volume_above_vegards_law_percent": 0.0, "mean_nearest_neighbour_distances_Å": {"Y–O": 2.18, "Ca–O": 2.22}}, "ground_state": {"method": "r²SCAN", "program": "dft", "energy_above_hull_meV_per_atom": 0}, "notes_on_the_results": {"notes": ["The cell has no gap in r²SCAN, so HSE06 wasn't run.", "Among measured and predicted phases the hull is of Ca2Ru2O7 (Ima2) and Y2Ru2O7 (Fd-3m), and lies 6 meV per atom below the end members in this structure, from which the mixing energy is taken. The alloy lies below that hull.", "The mixing energy takes the end members on the cell's own k-points, and would be −25.9 meV per atom with them on their usual meshes. In our tests on small cells of metals, the k-points left errors of up to 4 meV per atom in the mixing energy.", "The cell's spins were started in the antiferromagnetic order that was found for Ca2Ru2O7. No other start was tried, so a lower state may exist, and a real alloy's spins may be disordered. The mixing energy is taken from each end member's own lowest state, which for Y2Ru2O7 is antiferromagnetic.", "The structure is the supercell's average, in Y2Ru2O7's symmetry, and the atoms lie up to 0.11 Å from its sites. A learned potential took the relaxation's first steps, and DFT finished it."]}, "run_times": {"this_property": ["r²SCAN single point, 4 runs (22 atoms): from 7 s (5×5×5 k-mesh, light settings) to 12 s (128 k-points, spin-polarised, light settings) on 4 vCPUs (AMD EPYC), summing to 41 s.", "r²SCAN single point, 10 runs (spin-polarised): from 8 s (22 atoms, 5×5×5 k-mesh, light settings) to 45 s (44 atoms, 245 k-points) on 16 vCPUs (AMD EPYC), summing to 3.9 min.", "r²SCAN relaxation, 3 runs (spin-polarised): from 15 s (22 atoms, 6×6×6 k-mesh, 5 steps) to 91 s (44 atoms, 72 k-points, 6 steps) on 16 vCPUs (AMD EPYC), summing to 2.3 min.", "r²SCAN single point with band energies, 2 runs (44 atoms, 72 k-points, spin-polarised): 43 s (bands at 8 k-points) and 76 s (bands at 48 k-points) on 16 vCPUs (AMD EPYC).", "The learned potential PET-MAD, first guess at the structure, which DFT may not use (22 atoms): 11 s on 4 vCPUs (Intel Xeon).", "r²SCAN single point, 5 runs (22 atoms): from 9 s (5×5×5 k-mesh, light settings) to 17 s (5×5×5 k-mesh, spin-polarised, light settings) on 4 vCPUs (AMD EPYC), summing to 63 s.", "r²SCAN single point, 13 runs (spin-polarised): from 9 s (22 atoms, 5×5×5 k-mesh, light settings) to 11 min (88 atoms, 100 k-points) on 16 vCPUs, summing to 23 min.", "r²SCAN relaxation, 5 runs (spin-polarised): from 12 s (22 atoms, 4×4×4 k-mesh, 5 steps) to 7.3 min (88 atoms, 3×3×3 k-mesh, 7 steps) on 16 vCPUs (AMD EPYC), summing to 10 min.", "r²SCAN single point with band energies, 3 runs (44 atoms, 72 k-points, spin-polarised): from 39 s (bands at 7 k-points) to 97 s (bands at 49 k-points) on 16 vCPUs (AMD EPYC), summing to 3.7 min.", "The learned potential PET-OMat, relaxations of the shaken end members, with the choice of their supercell (88 atoms): 31 s on 4 vCPUs (Intel Xeon).", "icet and the learned potential PET-OMat, search for a special quasirandom structure, and its relaxation to start DFT from (88 atoms): 30 s on 4 vCPUs (Intel Xeon).", "r²SCAN relaxation, unconverged (88 atoms, 3×3×3 k-mesh, spin-polarised, 6 steps): 8.8 min on 16 vCPUs (AMD EPYC).", "Together these used 15 vCPU-hours.", "Its runs, timed or not, include those on its pure end members."]}}